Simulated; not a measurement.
{"formula": "KCuRuF6", "space_group": "C2", "property": "relaxed structure and formation energy", "method": {"name": "r²SCAN", "program": "dft", "known_error": "On oxides and halides in our tests, it missed measured formation enthalpies by 0.07 eV per atom and volumes by 1% on average. Its competing phases and elements may have used any of our builds. Put on one zero, their energies agreed within 0.13 meV per atom in nine of ten, but about one magnetic run in fifty ended in another state."}, "notes": ["A learned potential took the relaxation's first steps, and DFT finished it. No distortion of lower symmetry was looked for, except any that an order of spins or orbitals brings, so the crystal may be unstable against one.", "The hull is built from a list of measured and predicted phases of these elements, in the same method. Most of those were relaxed by a learned potential and then loosely by DFT, which in a few left the potential's cell as it was.", "In our tests the cohesive energies of 22 transition metals missed by 0.4 eV per atom on average, and a compound carries its elements' errors in proportion.", "A label such as F1 counts that element's sites, in the structure's order.", "The formation energy is relative to bcc K, fcc Cu, hcp Ru and F₂ molecules.", "Our list of phases has no other structure of this formula, so none was compared.", "The calculation leaves out spin–orbit coupling, which is strong on Ru, and can change or remove the moments, and with them the order and any gap.", "r²SCAN can choose the wrong magnetic order, or give one to a crystal that really has none."], "caution": "Some of these results are doubtful; see the notes after them.", "values": {"formation_energy_eV_per_atom": -2.136, "energy_above_hull_meV_per_atom": 52, "cohesive_energy_eV_per_atom": 3.95, "band_gap_eV": 0.47, "gap_is_direct": false, "least_direct_gap_eV": 0.5, "density_g_per_cm3": 3.69, "volume_Å3_per_atom": 15.89, "magnetic_order": "ferromagnetic", "kind_of_order_is_decided_in_this_method": false, "net_moment_μB_per_formula_unit": 2.0, "dimensions_of_bonding": 3, "is_polar": true, "nearest_neighbours_Å": {"Ru–F": 1.94, "Cu–F": 1.95, "K–F": 2.62}, "neighbours": {"K": "6 F (2 at 2.62 and 4 at 2.65 Å) [KF₆ octahedron, angles 78 to 112°]", "Cu": "6 F (2 at 1.95, 2 at 1.99 and 2 at 2.32 Å) [CuF₆ octahedron, uneven bonds, angles 76 to 99°]", "Ru": "6 F (2 at 1.94, 2 at 2.01 and 2 at 2.02 Å) [RuF₆ octahedron, angles 80 to 96°]", "F1": "1 Cu at 1.99 Å, 1 Ru at 2.01 Å (Cu–F–Ru 99°) and 1 K at 2.65 Å", "F2": "1 Ru at 1.94 Å, 1 Cu at 2.32 Å (Ru–F–Cu 95°) and 1 K at 2.62 Å", "F3": "1 Cu at 1.95 Å, 1 Ru at 2.02 Å (Cu–F–Ru 105°) and 1 K at 2.65 Å"}, "shortest_distances_of_other_pairs_Å": {"Cu–Ru": 3.05}, "lowest_mixture_of_other_formulas": [{"formula": "KRuF5", "space_group": "P2_12_12_1", "share_of_atoms": 0.389, "formation_energy_eV_per_atom": -2.386, "structure_is_by_analogy": true}, {"formula": "CuF2", "space_group": "P2_1/c", "share_of_atoms": 0.333, "formation_energy_eV_per_atom": -1.833, "structure_is_from": "the Materials Project"}, {"formula": "K2RuF6", "space_group": "P-3m1", "share_of_atoms": 0.25, "formation_energy_eV_per_atom": -2.597, "structure_is_by_analogy": true}, {"formula": "Ru", "share_of_atoms": 0.028}], "energy_above_that_mixture_meV_per_atom": 52}, "structure": {"cell": {"a": 5.593, "b": 8.99, "c": 5.693, "beta": 92.37}, "sites": [["K", "2a", 0, 0, 0], ["Cu", "2b", 0, 0.6849, 0.5], ["Ru", "2b", 0, 0.3458, 0.5], ["F", "4c", 0.1344, 0.5169, 0.6899], ["F", "4c", 0.1537, 0.2016, 0.7088], ["F", "4c", 0.1891, 0.8354, 0.6684]], "relaxed_in": "r²SCAN", "before_relaxation": {"source": "a calculated one from the Alexandria database", "space_group": "P312", "cell": {"a": 5.562, "c": 5.56}, "sites": [["K", "1a", 0, 0, 0], ["Cu", "1d", "1/3", "2/3", 0.5], ["Ru", "1f", "2/3", "1/3", 0.5], ["F", "6l", 0.3767, 0.0204, 0.6919]]}}, "notes_on_the_results": {"notes": ["The crystal's relaxation began in space group P312 with 9 atoms in the primitive cell, and didn't keep that symmetry.", "Through its 6 F, Cu shares edges with 3 Ru. Through its 6 F, Ru shares edges with 3 Cu. That count leaves out K.", "The magnetic order is undecided, since the lowest states are too close to rank with confidence.", "The starting structure's symmetry leaves electrons in a partly filled degenerate level, so strains that split it were tried too, and led to this state.", "The band gap is indirect, from a point near k = (0.2, 0, −0.42) to the zone-boundary point k = (0, 1, 0.5). Both edges of the gap belong to the minority spin. The least direct gap within one spin lies at the zone-boundary point k = (0, 1, 0.5). Here k is in the reciprocal axes of the conventional cell.", "Without a U, the gap in r²SCAN of a compound with moments on an open d shell can be several times too narrow."]}, "run_times": {"relaxation_and_ground_state": ["The learned potential PET-MAD, first guess at the structure, which DFT may not use (9 atoms): 11 s on 4 vCPUs (AMD EPYC).", "r²SCAN single point, 13 runs: from 10 s (9 atoms, 6×6×6 k-mesh, light settings) to 51 s (9 atoms, 150 k-points, spin-polarised, light settings) on 4 vCPUs (Intel Xeon), summing to 6.5 min.", "r²SCAN single point, 14 runs (spin-polarised): from 10 s (18 atoms, 64 k-points, light settings) to 1.7 min (36 atoms, 72 k-points, light settings) on 16 vCPUs (Intel Xeon), summing to 7.9 min.", "r²SCAN relaxation, 4 runs (spin-polarised): from 16 s (9 atoms, 7×7×7 k-mesh, 6 steps) to 3.0 min (18 atoms, 128 k-points, 13 steps) on 16 vCPUs, summing to 5.5 min.", "r²SCAN single point, 2 runs (spin-polarised, light settings): 45 s (9 atoms, 6×6×6 k-mesh) and 4.9 min (18 atoms, 108 k-points) on 4 vCPUs (Intel Xeon).", "r²SCAN single point with band energies, 2 runs (9 atoms, 288 k-points, spin-polarised): 18 s (bands at 25 k-points) and 38 s (bands at 247 k-points) on 16 vCPUs (Intel Xeon).", "Together these used 4.6 vCPU-hours."]}}